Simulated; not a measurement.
{"formula": "ScVPd6", "space_group": "P4/mmm", "property": "Bader charges", "method": {"name": "r²SCAN, with Bader's analysis of the density", "program": "our DFT code", "known_error": "In our tests on over 100 crystals, our DFT code's and VASP's mean charges of an element differed by 0.01 e in the median, and by about 0.3 e at most, in perchlorates, where our DFT code's match a calculation with all the electrons."}, "notes": ["Sites are numbered by element in the order of the structure's list, and are given only where an element's atoms differ by 0.05 e or more.", "A Bader charge is not an oxidation state: in a salt it's usually smaller, and in an alloy it also counts how the atoms share the space.", "Our own script averages the atoms' charges, and gives any maximum of the density on a bond between two like atoms of a non-metal or metalloid to those atoms.", "Electrons between the atoms, as in an electride, count as an atom's unless the density has a maximum there.", "The remaining notes are on the crystal's structure and ground state.", "r²SCAN can give a metal moments that are too large, or that the real one lacks, and can choose the wrong order."], "values": {"mean_charges_e": {"Sc": 1.66, "V": 1.29, "Pd": -0.49}, "charges_of_unlike_sites_e": {"Pd1": -0.59, "Pd2": -0.4, "Pd3": -0.49}, "mean_basin_volumes_Å3": {"Sc": 9.8, "V": 10.2, "Pd": 16.8}}, "structure": {"cell": {"a": 3.913, "c": 7.888}, "sites": [["Sc", "1a", 0, 0, 0], ["V", "1b", 0, 0, 0.5], ["Pd", "1c", 0.5, 0.5, 0], ["Pd", "1d", 0.5, 0.5, 0.5], ["Pd", "4i", 0, 0.5, 0.2585]], "relaxed_in": "r²SCAN", "starting_structure": "a calculated one from the Alexandria database"}, "ground_state": {"method": "r²SCAN", "program": "our DFT code", "energy_above_hull_meV_per_atom": 0, "magnetic_order": "antiferromagnetic"}, "run_times": {"this_property": ["Our DFT code, r²SCAN single point with Bader charges (16 atoms, 392 k-points, spin-polarised): 62 s on 16 vCPUs (AMD EPYC)."]}}